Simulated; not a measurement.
{"formula": "PaHSeCl", "space_group": "R3m", "property": "Bader charges", "method": {"name": "r²SCAN+rVV10, with Bader's analysis of the density", "program": "our DFT code", "known_error": "In our tests on over 100 crystals, our DFT code's and VASP's mean charges of an element differed by 0.01 e in the median, and by about 0.3 e at most, in perchlorates, where our DFT code's match a calculation with all the electrons."}, "notes": ["A Bader charge is not an oxidation state: in a salt it's usually smaller, and in an alloy it also counts how the atoms share the space.", "Our own script averages the atoms' charges, and gives any maximum of the density on a bond between two like atoms of a non-metal or metalloid to those atoms.", "Electrons between the atoms, as in an electride, count as an atom's unless the density has a maximum there.", "The values leave out spin–orbit coupling.", "The remaining notes are on the crystal's structure and ground state.", "Few compounds of Pa have been made, so a missing competing phase is likelier than usual.", "A partly filled 5f shell has several states in r²SCAN, and a calculation can end in one that is up to 0.1 eV per atom above the lowest, with another gap and another ranking of the magnetic orders.", "r²SCAN puts the filled 5f levels of protactinium too high and the empty ones too low, which can close a gap, and then makes its magnetic order unreliable.", "r²SCAN+rVV10 can give a metal moments that are too large, or that the real one lacks, and can choose the wrong order."], "caution": "The crystal's structure or ground state is in some doubt; see the notes after the results.", "structure": {"cell": {"a": 3.89, "c": 19.653}, "sites": [["Pa", "3a", 0, 0, 0], ["H", "3a", 0, 0, 0.3282], ["Se", "3a", 0, 0, 0.7559], ["Cl", "3a", 0, 0, 0.5746]], "relaxed_in": "r²SCAN+rVV10", "starting_structure": "a calculated one from the Alexandria database"}, "values": {"mean_charges_e": {"Pa": 2.16, "H": -0.56, "Se": -0.92, "Cl": -0.68}, "mean_basin_volumes_Å3": {"Pa": 19.0, "H": 6.4, "Se": 32.4, "Cl": 28.0}}, "ground_state": {"method": "r²SCAN+rVV10", "program": "our DFT code", "energy_above_hull_meV_per_atom": 26, "magnetic_order": "ferromagnetic", "kind_of_order_is_decided_in_this_method": false}, "notes_on_the_results": {"notes": ["The remaining notes are on the crystal's structure and ground state.", "The ground state's moments on protactinium are the spins alone, without the orbital moments that spin–orbit coupling brings. The real moments on protactinium, and their order, may be quite different, or they may vanish.", "The magnetic order is undecided, since the lowest states are too close to rank with confidence.", "Spin–orbit coupling takes the ground state's density of states at the Fermi level from 0.43 to 0.31 per eV per atom."]}, "run_times": {"this_property": ["Our DFT code, r²SCAN+rVV10 single point with Bader charges (4 atoms, 3,136 k-points, spin-polarised): 46 s on 16 vCPUs (Intel Xeon)."]}}